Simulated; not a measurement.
{"formula": "Pd0.254Pt0.746", "space_group": "Fm-3m", "property": "random alloy", "of": {"alloy": "Pd1-xPtx", "x": 0.746}, "method": {"name": "r²SCAN on a special quasirandom cell of 63 atoms, at 0 K and without the entropy of mixing", "program": "The DFT code, and icet 4.0 for the arrangement", "known_error": "In our tests on eight alloys of two metals, the mixing energy missed the measured or fitted one by 17 meV per atom on average, and by 48 in Cu–Au."}, "notes": ["The cell's spins were started in the ferromagnetic order that was found for Pd. No other start was tried, so a lower state may exist, and a real alloy's spins may be disordered. The mixing energy is taken from each end member's own lowest state, which for Pt has no moments.", "In our tests on metals, r²SCAN made strong magnets' moments 14% too large on average, and gave moments to many that have no magnetic order, which can also shift a mixing energy.", "Spin–orbit coupling is left out, though it is strong on Pt, and can change or remove the moments, and with them the order and any gap.", "The distances are means over each shared site's 12 nearest atoms.", "The formation energy is relative to fcc Pt and fcc Pd (ferromagnetic in r²SCAN, unlike the real metal; the moments lower it by about 10 meV per atom).", "Our list of phases has no other structure of this formula, so none was compared."], "structure": {"cell": {"a": 3.931}, "sites": [[{"Pd": 0.254, "Pt": 0.746}, "4a", 0, 0, 0]], "relaxed_in": "r²SCAN", "starting_structure": "one between the relaxed Pd and Pt, both begun in the structure of Pd, which is a measured one from the Crystallography Open Database"}, "values": {"mixing_energy_meV_per_atom": -22.3, "interaction_parameter_eV_per_shared_site": -0.118, "formation_energy_eV_per_atom": -0.022, "net_spin_moment_μB_per_atom": 0.27, "mean_sizes_of_spin_moments_in_atomic_spheres_μB": {"Pt": 0.29, "Pd": 0.25}, "density_g_per_cm3": 18.87, "volume_Å3_per_atom": 15.18, "volume_above_vegards_law_percent": -0.2, "mean_nearest_neighbour_distances_Å": {"Pd–Pd": 2.77, "Pd–Pt": 2.78, "Pt–Pt": 2.78}}, "ground_state": {"method": "r²SCAN", "program": "dft", "energy_above_hull_meV_per_atom": 9}, "notes_on_the_results": {"notes": ["Among measured and predicted phases the hull is of PdPt3 (Cmmm) and Pd3Pt5 (R-3m), and lies 31 meV per atom below the end members in this structure, from which the mixing energy is taken.", "The mixing energy takes the end members on the cell's own k-points, and would be −22.4 meV per atom with them on their usual meshes. In our tests on small cells of metals, the k-points left errors of up to 4 meV per atom in the mixing energy.", "The structure is the supercell's average, in Pd's symmetry, and the atoms lie up to 0.03 Å from its sites. A learned potential took the relaxation's first steps, and DFT finished it."]}, "run_times": {"this_property": ["r²SCAN single point, 17 runs: from 1 s (1 atom, 15×15×15 k-mesh, light settings) to 85 s (1 atom, 7,560 k-points, spin-polarised) on 4 vCPUs, summing to 3.4 min.", "r²SCAN single point (63 atoms, 120 k-points, spin-polarised): 97 min on 32 vCPUs (AMD EPYC).", "r²SCAN relaxation, 5 runs (1 atom): from 4 s (18×18×18 k-mesh, 5 steps) to 19 s (24×24×24 k-mesh, spin-polarised, 4 steps) on 4 vCPUs, summing to 48 s.", "r²SCAN relaxation, 2 runs (63 atoms, 48 k-points, spin-polarised, 4 steps): 2.5 to 3.1 h each on 16 vCPUs (AMD EPYC).", "r²SCAN single point with band energies, 2 runs (1 atom): 2 s (14×14×14 k-mesh, bands at 376 k-points) and 10 s (24×24×24 k-mesh, bands at 413 k-points, spin-polarised) on 4 vCPUs (Intel Xeon).", "The learned potential PET-MAD, first guess at the structure, which DFT may not use (1 atom): 12 s on 4 vCPUs (Intel Xeon).", "The learned potential PET-OMat, relaxations of the shaken end members, with the choice of their supercell (63 atoms): 39 s on 4 vCPUs (Intel Xeon).", "icet and the learned potential PET-OMat, search for a special quasirandom structure, and its relaxation to start DFT from (63 atoms): 23 s on 4 vCPUs (Intel Xeon).", "Together these used 141 vCPU-hours.", "Its runs, timed or not, include those on its pure end members."]}}